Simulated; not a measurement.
{"formula": "La2RhRuO8", "space_group": "P-1", "property": "effective masses", "method": {"name": "r²SCAN without spin–orbit coupling or phonons, as the bare bands' conductivity masses, averaged over each edge's carriers at 300 K", "program": "The DFT code and BoltzTraP2 26.3.1"}, "notes": ["A carrier's mass is the harmonic mean over directions.", "The distance to the next band is the least at one k-point, among the states within 0.1 eV of the edge.", "The moments are held in their order, which a real crystal may have lost at 300 K. Another order, even of nearly the same energy, can halve or double a heavy mass.", "Values are capped at 50 mₑ. A heavier mass is only rough, and the interpolation's noise can make it far too light.", "The magnetic cell is 4 times as large as the crystal's primitive cell. That folds the bands, so the next band can be the same one, brought from another wavevector.", "The remaining notes are on the crystal's structure and ground state.", "The ground state leaves out spin–orbit coupling, which is strong on Rh and Ru, and can change or remove the moments, and with them the order and any gap.", "r²SCAN can choose the wrong magnetic order, or give one to a crystal that really has none."], "caution": "Some of these results are doubtful; see the notes after them.", "structure": {"cell": {"a": 5.176, "b": 6.057, "c": 6.039, "alpha": 76.41, "beta": 75.07, "gamma": 69.93}, "sites": [["La", "2i", 0.3846, 0.3479, 0.8037], ["Rh", "1a", 0, 0, 0], ["Ru", "1b", 0, 0, 0.5], ["O", "2i", 0.2081, 0.6704, 0.0316], ["O", "2i", 0.2156, 0.0689, 0.6814], ["O", "2i", 0.2401, 0.6774, 0.5225], ["O", "2i", 0.232, 0.0601, 0.1857]], "relaxed_in": "r²SCAN", "starting_structure": "a calculated one from the Alexandria database"}, "values": {"electron_mass_mₑ": 37, "electron_masses_by_direction_mₑ": {"along [1−10]": 16, "at 3° from the normal to the ab plane": "over 50", "at 11° from [110]": "over 50"}, "electron_density_of_states_mass_mₑ": 17, "effective_density_of_conduction_states_at_300_K_per_cm3": 1.8e+21, "distance_to_the_next_conduction_band_of_its_spin_eV": 0.0, "hole_mass_mₑ": 5.9, "hole_masses_by_direction_mₑ": {"at 12° from the normal to the ac plane": 2.9, "at 10° from a": 8.7, "at 6° from the normal to the ab plane": 22}, "hole_density_of_states_mass_mₑ": 4.7, "effective_density_of_valence_states_at_300_K_per_cm3": 2.5e+20, "distance_to_the_next_valence_band_of_its_spin_eV": 0.01}, "ground_state": {"method": "r²SCAN", "program": "dft", "energy_above_hull_meV_per_atom": 91, "magnetic_order": "antiferromagnetic"}, "notes_on_the_results": {"notes": ["Electrons: 15.5 mₑ along [1−10], 94 at 3° from the normal to the ab plane and 190 at 11° from [110], with a harmonic mean of 37.3. Their density-of-states mass, with all bands and valleys, is 17.0 mₑ. At the edge's own wavevector, the next band of its spin lies 0.02 eV higher. Among the states within 0.1 eV of the edge, that vertical distance falls to zero.", "The gap of these bands, 0.20 eV, is well under HSE06's, 1.28, but HSE06 can overstate the gaps of such compounds, so either may be the nearer.", "The real crystal may be a metal, without these band edges.", "The remaining notes are on the crystal's structure and ground state.", "In its magnetic order, a distortion shifts atoms by up to 0.02 Å, which is averaged out in the structure that is given.", "Without a U, the gap in r²SCAN of a compound with moments on an open d shell can be several times too narrow."], "on_the_method": {"known_error": "We have no test on magnets or on bands as narrow as its electrons' and holes', whose masses depend strongly on the functional, and whose real carriers often hop as small polarons."}}, "run_times": {"this_property": ["r²SCAN single point with band energies, 7 runs (48 atoms, 160 k-points, spin-polarised): from 92 s (bands at 1 k-point) to 5.5 min (bands at 238 k-points) on 16 vCPUs (AMD EPYC), summing to 28 min.", "BoltzTraP2, band interpolation and Boltzmann transport (48 atoms, 16 bands, 256 irreducible k-points): 4 s on 4 vCPUs (AMD EPYC).", "Together these used 7.5 vCPU-hours."]}}